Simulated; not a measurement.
{"formula": "CrTaMoO6", "space_group": "C2/c", "property": "refractive index and optical absorption", "method": {"name": "r²SCAN+U by independent particles, moved to HSE06's gap, without excitons, local fields, phonons or spin–orbit coupling", "program": "dft", "known_error": "We have no test on magnets, and in our tests on 54 other crystals with direct gaps over 1.2 eV, it missed the refractive index measured below the gap by 3% on average."}, "notes": ["In a magnet one shift for all transitions is crude, and those within an ion's own shell, which colour many such crystals, are missing.", "Spin–orbit coupling, which is left out, may change the gap and this spectrum.", "The onsets share the error of HSE06's gap. In our tests on 44 magnetic insulators of 3d metals, HSE06 missed the measured gap, mostly an edge of absorption, by 0.7 eV on average, and was usually too wide.", "Coordinates of k are in the reciprocal axes of the conventional cell.", "The remaining notes are on the crystal's structure and ground state.", "The gap in r²SCAN+U may be too narrow, but a U on Mo or W can also open a gap in a crystal that is really a metal.", "r²SCAN+U can choose the wrong magnetic order, or give one to a crystal that really has none.", "With a U, an order of the d orbitals can distort a crystal far more than it really does."], "caution": "Some of these results are doubtful; see the notes after them.", "values": {"refractive_index_at_long_wavelengths": 2.51, "electronic_permittivity": 6.28, "refractive_index_at_589_nm": 2.61, "refractive_index_at_589_nm_by_polarisation": {"at 32° from c": 2.43, "at 33° from a": 2.59, "along b": 2.81}, "birefringence_at_long_wavelengths": 0.167, "birefringence_at_589_nm": 0.386, "abbe_number": null, "onset_of_direct_absorption_at_1_per_μm_eV": 1.51, "onset_above_band_gap_eV": 0.28, "onset_of_direct_absorption_at_10_per_μm_eV": 3.28, "direct_absorption_at_589_nm_per_μm": 4.8, "efficiency_of_an_ideal_solar_cell_0.5_μm_thick_by_direct_absorption_percent": 24.6}, "structure": {"cell": {"a": 5.058, "b": 8.674, "c": 8.996, "beta": 90.98}, "sites": [["Cr", "4e", 0, 0.3325, 0.25], ["Ta", "4e", 0, 0.6632, 0.25], ["Mo", "4a", 0, 0, 0], ["O", "8f", 0.1604, 0.4977, 0.6311], ["O", "8f", 0.1624, 0.1654, 0.632], ["O", "8f", 0.1651, 0.1682, 0.1299]], "relaxed_in": "r²SCAN+U (U = 1 eV on Cr and 2.7 eV on Mo)", "starting_structure": "a calculated one from the Alexandria database"}, "ground_state": {"method": "r²SCAN+U", "program": "dft", "energy_above_hull_meV_per_atom": 68, "magnetic_order": "ferromagnetic"}, "notes_on_the_results": {"notes": ["Every transition is moved up by 0.33 eV, which makes the least direct gap 1.23 eV, as in HSE06. That is also its band gap.", "The transition across r²SCAN+U's least direct gap, at the zone-boundary point k = (0, 1, 0), is forbidden or nearly so: its Kane energy 2|p|²/m is under 0.01 eV. The first transition at that point whose mean Kane energy is 1 eV or more lies 2.04 eV higher.", "Some polarisation reaches 1 per μm at 1.47 eV, and at 1.70 eV all of them do, a spread of 0.23 eV. The first polarisation lies at 28° from c and the last at 22° from a, 85° apart.", "Up to 8 eV, the mean ε₂, smoothed by 0.1 eV, has peaks of 1.4 at 1.8 eV and 6.7 at 5.9 eV.", "Light of 589 nm lies above the direct gap, so the index there is the real part of a complex one, which we haven't tested and which can change fast with the wavelength. The mean index doesn't rise from 656 nm to 486, where it is 2.61 and 2.58, so it has no Abbe number.", "Sunlight (AM1.5G) offers 38.4 mA/cm² above the band gap of 1.23 eV, of which a film 500 nm thick on a mirror, with no reflection at its front, absorbs 28.8. With only the radiative loss of a perfect absorber with that gap, a film's efficiency would be 24.6%.", "HSE06 can hold up moments and open a false gap in a compound of a 4d or 5d metal that is really a metal, as many ruthenates and molybdates are.", "The remaining notes are on the crystal's structure and ground state.", "The crystal's relaxation began in space group P-31c with 18 atoms in the primitive cell, and didn't keep that symmetry.", "The gap depends on the magnetic order: on the k-points of the final runs in r²SCAN+U, an order with opposed spins at +2.0 meV per Cr or Mo atom has a gap about 0.4 eV wider than the given order's."]}, "run_times": {"this_property": ["HSE06 single point with band energies, 2 runs (18 atoms, 32 k-points, bands at 6 k-points, spin-polarised): 49 to 60 s each on 16 vCPUs (AMD EPYC).", "PBEsol+U single point, 2 runs (18 atoms, 18 k-points, spin-polarised): 9 to 10 s each on 4 vCPUs (AMD EPYC).", "PBEsol+U search for the lowest filling of the orbitals (18 atoms, 18 k-points, spin-polarised, light settings): 83 s on 4 vCPUs (AMD EPYC).", "r²SCAN+U single point with independent-particle optics (18 atoms, 180 k-points, 159 bands, k·p interpolation between the k-points, spin-polarised): 67 s on 16 vCPUs (AMD EPYC).", "r²SCAN+U single point with independent-particle optics (18 atoms, 180 k-points, 1 k-point for the optics, 53 empty bands, spin-polarised): 36 s on 16 vCPUs (AMD EPYC).", "Together these used 63 vCPU-minutes."]}}